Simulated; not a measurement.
{"formula": "C16H24Br2N4O2S2", "space_group": "P-1", "property": "orbital make-up of the electronic states", "method": {"name": "r²SCAN+rVV10, with Löwdin's projections of the states", "program": "our DFT code", "known_error": "In our tests on 61 crystals, our DFT code and VASP agreed within 0.05 eV on a centre and 1 point on a share nine times in ten, but another choice of orbitals often changes a share by 10 to 60% of itself, and typically moves a centre by 0.1 eV, or by 0.3 for an early metal's d and 0.7 for a metal's p."}, "notes": ["Our DFT code projects the states on free atoms' orbitals, made orthogonal by Löwdin's method, and our own script averages over energy, so counts and shares are approximate.", "A shell's centre is the mean energy of the middle 80% of its filled states, over all its element's atoms, and its marks are the means around their 10% and 90% points. Its count includes its share of the bonds, so a formally empty shell has one too.", "Energies are from the valence-band top, and states are counted down to −12 eV. A shell may have gaps between its marks, so its centre is a mean and needn't be a level. Weight in a distant band can pull a mark far out, and the centre too.", "The shares of the highest filled and the lowest empty state are means over any states that are degenerate with them. Those within 0.3 eV can differ, since a flatter band nearby can outweigh that state.", "The rest of the states lies in shells that aren't named, such as most elements' outer s, or in no orbital, as between the atoms.", "These states are calculated without spin–orbit coupling, which would split Br 4p.", "The remaining notes are on the crystal's structure and ground state.", "In a crystal of molecules, the gap in r²SCAN+rVV10 was typically 35 to 45% narrower than by G₀W₀ in our tests."], "caution": "Some of these results are doubtful; see the notes after them.", "values": {"filled_shells": {"C 2p": {"electrons_per_atom": 2.7, "centre_eV": -5.28, "lower_mark_eV": -9.3, "upper_mark_eV": -1.6}, "H 1s": {"electrons_per_atom": 0.6, "centre_eV": -6.16, "lower_mark_eV": -9.8, "upper_mark_eV": -3.4}, "O 2p": {"electrons_per_atom": 5.0, "centre_eV": -4.74, "lower_mark_eV": -8.1, "upper_mark_eV": -2.2}, "N 2p": {"electrons_per_atom": 3.5, "centre_eV": -6.35, "lower_mark_eV": -10.6, "upper_mark_eV": -1.3}, "S 3p": {"electrons_per_atom": 3.8, "centre_eV": -4.02, "lower_mark_eV": -8.2, "upper_mark_eV": -1.8}, "Br 4p": {"electrons_per_atom": 5.7, "centre_eV": -1.0, "lower_mark_eV": -1.5, "upper_mark_eV": -0.7}}, "shares_within_0.3_eV_of_the_valence_band_top_percent": {"C 2p": 49, "N 2p": 32, "S 3p": 7, "Br 4p": 5, "H 1s": 4, "the rest": 2}, "shares_within_0.3_eV_of_the_conduction_band_bottom_percent": {"C 2p": 64, "N 2p": 12, "S 3p": 10, "H 1s": 3, "the rest": 10}, "shares_of_the_highest_filled_state_percent": {"C 2p": 53, "N 2p": 32, "S 3p": 7, "H 1s": 4, "Br 4p": 3, "the rest": 2}, "shares_of_the_lowest_empty_state_percent": {"C 2p": 49, "N 2p": 19, "S 3p": 16, "H 1s": 3, "the rest": 13}}, "structure": {"cell": {"a": 7.216, "b": 8.222, "c": 8.893, "alpha": 74.96, "beta": 85.26, "gamma": 77.22}, "sites": [["C", "2i", 0.0741, 0.1411, 0.4176], ["C", "2i", 0.1061, 0.8341, 0.5125], ["C", "2i", 0.1108, 0.3874, 0.7314], ["C", "2i", 0.1812, 0.9748, 0.4293], ["C", "2i", 0.1644, 0.2185, 0.8451], ["C", "2i", 0.1745, 0.0586, 0.8281], ["C", "2i", 0.2828, 0.9831, 0.0758], ["C", "2i", 0.3709, 0.944, 0.3449], ["H", "2i", 0.015, 0.4804, 0.7848], ["H", "2i", 0.0399, 0.3717, 0.634], ["H", "2i", 0.1339, 0.2507, 0.356], ["H", "2i", 0.1388, 0.0244, 0.7264], ["H", "2i", 0.1898, 0.705, 0.5213], ["H", "2i", 0.2372, 0.4394, 0.6867], ["H", "2i", 0.2452, 0.7975, 0.9613], ["H", "2i", 0.2996, 0.5358, 0.0598], ["H", "2i", 0.3426, 0.5767, 0.88], ["H", "2i", 0.3703, 0.7497, 0.2259], ["H", "2i", 0.4265, 0.0624, 0.3082], ["H", "2i", 0.4744, 0.8452, 0.4199], ["O", "2i", 0.2441, 0.6007, 0.959], ["N", "2i", 0.2396, 0.9282, 0.9568], ["N", "2i", 0.3559, 0.8806, 0.2081], ["S", "2i", 0.2374, 0.2054, 0.0319], ["Br", "2i", 0.4201, 0.4483, 0.3025]], "relaxed_in": "r²SCAN+rVV10", "starting_structure": "a measured one from the Crystallography Open Database"}, "ground_state": {"method": "r²SCAN+rVV10", "program": "our DFT code", "energy_above_hull_meV_per_atom": 158, "magnetic_order": "none"}, "notes_on_the_results": {"notes": ["What a shell has below the lowest energy that is counted, as in the 2s bands of N, O and F, is left out, so its count can be short. That limit may run through a band here, so the marks and centres of N 2p may depend on it.", "The remaining notes are on the crystal's structure and ground state.", "Its volume ends 7% smaller than in the measured structure from which it began. The calculation leaves out thermal and zero-point expansion."]}, "run_times": {"this_property": ["Our DFT code, r²SCAN+rVV10 single point with density of states (50 atoms, 48 k-points, 392-point k-mesh for the density of states): 87 s on 16 vCPUs (AMD EPYC)."]}}